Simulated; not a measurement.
{"defect": "Ga in place of Hf", "place": "0.8 Å into the amorphous HfO₂ from interface 2, amorphous InGa₃Zn₂O₈ over amorphous HfO₂", "stack": "amorphous HfO₂ on amorphous InGa₃Zn₂O₈", "series": ["Ga on the Hf site of amorphous HfO₂ in a stack of amorphous HfO₂ on amorphous InGa₃Zn₂O₈, by its depth at interface 2, amorphous InGa₃Zn₂O₈ over amorphous HfO₂"], "model": "The clean cell has 260 atoms and is 11.0 × 11.0 Å in the plane. It repeats 14 Å of amorphous InGa₃Zn₂O₈ and 12 Å of amorphous HfO₂, with no vacuum. The periodic stack has 14 Å of amorphous InGa₃Zn₂O₈ and 12 Å of amorphous HfO₂, with two abrupt interfaces and no hydrogen. Both glasses were melted and quenched together, with walls to keep their cations from mixing, on the learned potential NEP89, and then annealed on the learned potential PET-MAD, while a restraint kept the layers from polarising along the normal. This one was chosen from 8 that r²SCAN relaxed, by their energies, gaps, built-in fields and odd coordinations. It was quenched as InGaZnO₄, and Ga then replaced half of the In, evenly in depth and on the sites with fewer neighbours. r²SCAN aged it by keeping whichever of 601 local disturbances lowered it, and relaxed its atoms and its period at a fixed area. The glass rearranged on that replacement, with atoms moving by up to 2.3 Å, so a site may have other neighbours than in the InGaZnO₄ stack. It is one model of many possible local structures.", "method": "Plane-wave PAW DFT in our DFT code, with waves that fade out about a cutoff of 510 eV and end at 561, the one k-point (¼, ¼, ¼) and 0.01 eV of Gaussian smearing. The meta-GGA r²SCAN and the screened hybrid HSE06 each relaxed all the atoms, at a fixed lattice. The learned potential PET-MAD, which knows no charge, relaxed 44 starts near this site and proposed 13 forms. Rough neutral single points, and then the relaxed states' orbitals, suggested which charges could be stable with the Fermi level between about -0.2 and 4.5 eV on HSE06's scale below. No charge past ±4 was tried, nor past ±2 in a cell that differs from the clean one only by an O atom or an added H. r²SCAN relaxed the likeliest forms, and some that were built by rule, with the charge +1, 0 or −1. In each charge that it held, it also relaxed any new form among the lowest two that another learned potential found from those forms and 32 or more distortions. That search had two rounds, whose starts and forms are counted together, repeats included. The second had more and other distortions, and handed up to twice as many forms to r²SCAN. HSE06 relaxed the lowest of them and further starts, with the charge +1, 0 or −1. Each charge's lowest state was then solved again, in every functional, with a free spin and a search for lower electronic states. A charge counts only if it stays at the defect. Its periodic images are removed by this study's own solution of Komsa and Pasquarello's model, with a Gaussian charge and a fitted dipole between layers of calculated permittivity, lined up at the far atoms. As a check, HSE06 relaxed each state again in a cell of twice the area, without that search. A layer's band edges are calculated apart, in the same functional on a k-mesh, and lined up by the potential at its inner atoms. They are the bulk material's, and lack a thin layer's confinement, though a monolayer's are those of the lone sheet. A crystal's have r²SCAN's shift from spin–orbit coupling, which nothing else has, and a glass's lie in the tails of its bands. No energy has vibrations or temperature.", "known_errors": "Against 10 measured levels of dangling bonds at Si and SiC under SiO₂, HSE06 was 0.58 eV off on average (28% of the gap). That failed our check, as it did no better between like cases than predicting no change. On Si its +1/0 levels were on average 0.31 eV too low (28%), and its 0/−1 levels 0.13 eV too high (12%). On SiC those of a C adatom over a second-layer C, which may not be the measured centre, were 2.01 eV too high (62%). Against 46 measured levels of main-group defects in bulk crystals, placed in the middle of such stacks' channels, HSE06 gave a value for 43, and was 0.13 eV off on average (7% of the gap). That missed our marks, but beat predicting no change between like cases. Against 24 measured levels of transition metals placed likewise, HSE06 was 0.18 eV off on average (13% of the gap). That passed our check. Against 9 measured levels in insulators, which are less surely assigned, HSE06 gave a value for 7, and was 0.54 eV off on average (8% of the insulator's calculated gap), mostly too low. That missed our marks, but beat predicting no change between like cases. Against 36 measured valence offsets at insulators, HSE06 was 0.73 eV off on average (36% of their size), mostly too low. That missed our marks, but beat predicting no change between like cases. HSE06's isotropic hyperfine couplings were a median of 22% from 9 measured ones. That missed our marks, but beat predicting no change between like cases. A 4×4 k-mesh moved r²SCAN's formation energies of seven defects by up to 0.03 eV (about 1%) in a stack on Si that is 12 Å wide, and a Si vacancy's by 0.18 eV (about 5%) in one of 11 Å. The search for forms had one round unless the method says two, and it can miss a lower one, above all in a glass. After one round, a harder search put some charge over 0.1 eV lower in r²SCAN in 18 of 70 random defects, by 0.55 eV on average (19% of those formation energies) and up to 1.3. After two, a third round did so in 8 of 50 others, by 0.47 eV on average (23% of those formation energies) and up to 1.0. A state with fewer than two unpaired electrons had our DFT code's light search for lower electronic states, and its standard one lowered none of 180 such states. In 139 defects, VASP's r²SCAN levels on the same structures differed by 0.02 eV on average (0.8% of the first layer's HSE06 gap).", "notes": ["In HSE06's charge +1 the stack's own anions have bonded to each other (O186–O230), which takes two holes. A level that makes such a bond may be the stack's own, and the search reaches it beside only some defects.", "The defect may have further levels in its own layer's wider gap, since a charge whose orbital lies in the bands of amorphous InGa₃Zn₂O₈ can't be kept on it here.", "In HSE06 the valence band of amorphous HfO₂ reaches into the gap of amorphous InGa₃Zn₂O₈, to 0.07 eV, so a level or a Fermi level under that lies in that band."], "conventions": "Edges, levels and orbitals count from each functional's own valence edge of amorphous InGa₃Zn₂O₈, where that layer comes nearest to the defect. A formation energy has the Fermi level there, and exchanges atoms with α-Ga and hcp Hf. A solid element has its r²SCAN structure, a dense k-mesh, and no spin unless it's Cr, Mn, Fe, Co or Ni. A hybrid's energy for a metal is a doubtful zero, as the program often warned there of an unstable state, and its search lowered Co and Ni by 0.1 to 0.3 eV an atom. Atoms keep their numbers in the clean stack. The near atoms' places count from the defect's centre, with z across the layers. Each is at its periodic image nearest that, so a bond may cross the cell's edge. An IAO charge is an atom's charge in our DFT code's intrinsic atomic orbitals. A distortion includes any shift of whole layers against each other, which so small a cell can exaggerate.", "the_site_in_the_clean_stack_in_HSE06": {"atoms": [{"atom": "Hf169", "bonds_angstrom": ["O 1.991", "O 2.019", "O 2.087", "O 2.107", "O 2.166", "O 2.169"], "iao_charge": 1.53}]}, "band_edges_eV": {"HSE06": {"amorphous InGa₃Zn₂O₈": {"valence": 0.0, "conduction": 2.86}, "amorphous HfO₂": {"valence": 0.07, "conduction": 5.62}}, "HISS": {"amorphous InGa₃Zn₂O₈": {"valence": 0.0, "conduction": 3.81}, "amorphous HfO₂": {"valence": 0.14, "conduction": 6.49}}, "TASK": {"amorphous InGa₃Zn₂O₈": {"valence": 0.0, "conduction": 2.71}, "amorphous HfO₂": {"valence": -0.08, "conduction": 5.23}}, "r²SCAN": {"amorphous InGa₃Zn₂O₈": {"valence": 0.0, "conduction": 1.71}, "amorphous HfO₂": {"valence": -0.07, "conduction": 4.37}}}, "lowest held charges as the Fermi level rises through the gap of amorphous InGa₃Zn₂O₈": {"HSE06": ["+1", "−1"], "HISS": ["+1", "−1"], "TASK": ["+1", "−1"], "r²SCAN": ["+1", "−1"]}, "charge_transition_levels": [{"charges": "+1/0", "eV": {"HSE06": 1.8, "HISS": 2.49, "TASK": 0.43}, "against amorphous InGa₃Zn₂O₈": {"in the gap": ["HSE06", "HISS", "TASK"]}, "in_HSE06": {"both_charges_can_be_the_lowest": false, "mass_weighted_distortion_angstrom_root_u": 9.3, "note": "The two charges differ in their bonds, so the distortion and any relaxation energy include that rebonding, which may have a barrier.", "from the edges of amorphous InGa₃Zn₂O₈, eV": {"over_valence": 1.8, "under_conduction": 1.06}, "from the edges of amorphous HfO₂, eV": {"over_valence": 1.73, "under_conduction": 3.83}, "eV in a cell of twice the area": 1.74}}, {"charges": "+1/−1", "eV": {"HSE06": 1.27, "HISS": 1.81, "TASK": 0.19, "r²SCAN": 0.3}, "against amorphous InGa₃Zn₂O₈": {"in the gap": ["HSE06", "HISS", "TASK", "r²SCAN"]}, "in_HSE06": {"both_charges_can_be_the_lowest": true, "mass_weighted_distortion_angstrom_root_u": 12.0, "note": "The two charges differ in their bonds, so the distortion and any relaxation energy include that rebonding, which may have a barrier.", "from the edges of amorphous InGa₃Zn₂O₈, eV": {"over_valence": 1.27, "under_conduction": 1.59}, "from the edges of amorphous HfO₂, eV": {"over_valence": 1.2, "under_conduction": 4.35}, "eV in a cell of twice the area": 1.21}}, {"charges": "0/−1", "eV": {"HSE06": 0.75, "HISS": 1.13, "TASK": -0.05}, "against amorphous InGa₃Zn₂O₈": {"in the gap": ["HSE06", "HISS"], "under the valence edge": ["TASK"]}, "in_HSE06": {"both_charges_can_be_the_lowest": false, "mass_weighted_distortion_angstrom_root_u": 4.6, "from the edges of amorphous InGa₃Zn₂O₈, eV": {"over_valence": 0.75, "under_conduction": 2.11}, "from the edges of amorphous HfO₂, eV": {"over_valence": 0.68, "under_conduction": 4.87}, "at the fixed atoms of charge 0": {"vertical_level_eV": 2.26, "relaxation_energy_eV": 1.51}, "eV in a cell of twice the area": 0.68}}], "U = E(q+1) + E(q−1) − 2E(q), in eV, by q": {"0": {"HSE06": -1.05, "HISS": -1.35, "TASK": -0.48}}, "charge_states": [{"charge": "+1", "formation_energy_eV": {"HSE06": 5.18, "HISS": 5.04, "r²SCAN": 6.31}, "in_HSE06": {"net_spin_moment_mu_B": 0, "atoms": [{"atom": "Ga261", "bonds_angstrom": {"O244": 1.803, "O86": 1.844, "O94": 1.885, "O62": 1.952}, "bond_angles_degrees": [92.1, 100.5, 102.8, 110.7, 110.8, 137.9], "iao_charge": 1.06}, {"atom": "Ga13", "bonds_angstrom": {"O102": 1.867, "O110": 1.916, "O206": 1.953, "O222": 1.977, "O107": 2.037}, "iao_charge": 1.04, "iao_charge_in_the_clean_stack": 1.02}, {"atom": "O231", "bonds_angstrom": {"Zn44": 1.952, "In32": 2.135, "In24": 2.173}, "bond_angles_degrees": [98.6, 101.5, 124.9], "iao_charge": -0.97, "iao_charge_in_the_clean_stack": -0.94}, {"atom": "In32", "bonds_angstrom": {"O70": 2.134, "O231": 2.135, "O93": 2.194, "O192": 2.263, "O75": 2.307, "O233": 2.401}, "iao_charge": 1.19, "iao_charge_in_the_clean_stack": 1.19}, {"atom": "O230", "bonds_angstrom": {"O186": 1.446, "Zn50": 2.038, "Hf155": 2.093}, "bond_angles_degrees": [89.5, 103.1, 125.2], "iao_charge": -0.51, "iao_charge_in_the_clean_stack": -1.03}, {"atom": "Zn44", "bonds_angstrom": {"O231": 1.952, "O110": 1.964, "O134": 2.005, "O186": 2.049}, "bond_angles_degrees": [82.4, 93.5, 105.1, 107.8, 126.6, 147.0], "iao_charge": 1.52, "iao_charge_in_the_clean_stack": 1.52}, {"atom": "O67", "bonds_angstrom": {"Hf152": 1.969, "Zn53": 2.0, "Hf141": 2.178}, "bond_angles_degrees": [93.0, 123.8, 134.5], "iao_charge": -0.92, "iao_charge_in_the_clean_stack": -0.92}, {"atom": "Hf145", "bonds_angstrom": {"O184": 1.988, "O219": 2.012, "O204": 2.057, "O258": 2.124, "O225": 2.159, "O224": 2.261}, "iao_charge": 1.54, "iao_charge_in_the_clean_stack": 1.54}], "new_bonds_angstrom": {"Ga35–O186": 2.1, "O62–Ga261": 1.95, "O86–Ga261": 1.84, "O94–Ga261": 1.88, "O186–O230": 1.45, "O244–Ga261": 1.8}, "broken_bonds_angstrom": {"Ga13–O231": 2.48, "In32–O230": 2.63, "Zn44–O230": 2.67, "O67–Hf145": 3.22}, "largest_move_of_a_host_atom_angstrom": {"within 5 Å": 1.06, "beyond": 0.23}, "included_correction_for_periodic_images_eV": 0.04, "near_atoms_angstrom": {"Ga261": [-0.25, -0.04, -0.15], "O94": [1.08, -1.29, -0.61], "O244": [-0.16, 1.42, -1.21], "O62": [-0.99, 0.75, 1.48], "O86": [-1.6, -1.17, -0.7], "O98": [-0.05, -2.18, 1.58], "O186": [1.81, 1.49, 1.58], "Hf148": [-0.48, -2.99, -0.32], "Zn53": [2.52, -1.96, 0.59], "O208": [0.72, -0.32, -3.19], "In38": [-1.02, -0.93, 3.04], "Ga31": [-2.67, 1.68, 1.28], "O189": [2.59, 1.34, -1.77], "Ga35": [0.16, 2.12, 2.7], "Hf149": [-0.64, 3.31, -0.66], "Hf141": [2.62, -0.75, -2.19], "O134": [0.62, 0.32, 3.66], "O67": [3.67, -0.58, -0.29], "Zn44": [2.45, 0.04, 2.88], "Hf155": [3.06, 2.63, -0.31], "O110": [2.65, -1.88, 2.49], "O230": [2.9, 2.42, 1.76], "O233": [-4.11, 0.51, 1.63], "O224": [-4.36, -1.78, -0.67], "O204": [3.4, -3.45, -0.26], "O75": [-3.39, 2.73, 2.67], "O231": [4.37, 0.32, 3.06], "O184": [4.53, -1.7, -2.55], "O192": [5.09, 1.98, 0.32], "Hf152": [-5.47, -0.2, 0.22], "Zn50": [2.7, 4.34, 2.41], "Ga13": [4.37, -2.15, 3.27], "O107": [-5.36, -1.74, 1.72], "O258": [-4.1, -4.1, -2.1], "Hf145": [5.08, -3.24, -1.42], "In32": [5.39, 2.13, 2.56], "O206": [3.63, -1.57, 4.98], "O225": [-4.95, -4.11, 0.3], "O219": [4.06, -4.69, -2.36], "O102": [4.35, -4.02, 3.3], "O222": [-4.95, -1.87, 4.28], "In24": [4.49, 0.34, 5.23], "O70": [4.73, 4.08, 3.11], "O93": [-5.23, 1.99, 4.72]}}, "change of HSE06's formation energy in a cell of twice the area, eV": 0.08, "higher_forms_without_the_electronic_search": {"r²SCAN": [{"eV_higher": 0.64, "net_spin_moment_mu_B": 0, "new_bonds_angstrom": {"Ga14–O121": 2.08, "Ga31–O238": 1.89, "Ga36–O102": 2.2, "O62–O98": 1.48, "O62–Ga261": 2.05, "O86–Ga261": 2.04, "O94–Ga261": 1.91, "O186–Ga261": 1.9, "O244–Ga261": 1.86}, "broken_bonds_angstrom": {"Ga14–O115": 3.01, "Ga31–O62": 4.13, "Ga35–O62": 3.54, "In38–O98": 2.92, "Ga40–O123": 3.01, "Zn46–O238": 3.88}}, {"eV_higher": 0.74, "net_spin_moment_mu_B": 0, "new_bonds_angstrom": {"Ga14–O121": 2.16, "Ga35–O186": 2.16, "Zn49–O215": 2.16, "Zn53–O98": 2.13, "O62–Ga261": 1.94, "O86–Ga261": 1.98, "O94–O98": 1.51, "O98–Ga261": 2.01, "O186–Ga261": 1.98, "O244–Ga261": 1.84}, "broken_bonds_angstrom": {"Ga14–O115": 2.91, "In38–O98": 3.69, "Ga40–O123": 2.69, "Zn49–O98": 3.51, "Zn53–O94": 2.42, "O67–Hf145": 3.21}}]}}, {"charge": "0", "formation_energy_eV": {"HSE06": 6.98, "HISS": 7.52}, "in_HSE06": {"net_spin_moment_mu_B": 1, "atoms": [{"atom": "Ga261", "bonds_angstrom": {"O244": 1.845, "O94": 1.947, "O86": 1.951, "O62": 2.042, "O186": 2.076}, "iao_charge": 1.04}, {"atom": "O186", "bonds_angstrom": {"Zn44": 2.011, "Ga261": 2.076, "Hf155": 2.198}, "bond_angles_degrees": [112.8, 121.0, 126.1], "iao_charge": -0.74, "iao_charge_in_the_clean_stack": -0.92}, {"atom": "O230", "bonds_angstrom": {"Zn50": 2.006, "Hf155": 2.103, "Zn44": 2.212, "In32": 2.448}, "bond_angles_degrees": [93.1, 97.6, 101.7, 104.5, 108.7, 144.0], "iao_charge": -0.85, "iao_charge_in_the_clean_stack": -1.03}], "new_bonds_angstrom": {"O62–Ga261": 2.04, "O86–Ga261": 1.95, "O94–Ga261": 1.95, "O186–Ga261": 2.08, "O244–Ga261": 1.84}, "largest_move_of_a_host_atom_angstrom": {"within 5 Å": 0.28, "beyond": 0.18}, "hirshfeld_spins": {"O186": 0.48, "O230": 0.39}, "hyperfine_couplings_MHz": [{"atom": "O186", "isotope": "O-17", "isotropic": -55.2, "principal_values": [-220.8, 27.2, 27.8]}, {"atom": "O230", "isotope": "O-17", "isotropic": -58.3, "principal_values": [-194.0, 9.1, 10.0]}, {"atom": "Ga261", "isotope": "Ga-69", "isotropic": -74.8, "principal_values": [-81.2, -80.8, -62.6]}, {"atom": "O94", "isotope": "O-17", "isotropic": -7.7, "principal_values": [-23.7, 0.2, 0.3]}], "localised_orbitals": [{"eV": 1.97, "spin": "down", "filling": 0.0, "share_on_the_near_atoms": 0.53, "largest_shares": {"O186": 0.41, "O230": 0.33}}], "included_correction_for_periodic_images_eV": 0.0, "near_atoms_angstrom": {"Ga261": [0.0, 0.0, 0.0], "O244": [-0.19, 1.38, -1.21], "O94": [1.16, -1.4, -0.7], "O86": [-1.47, -1.09, -0.68], "O62": [-1.04, 0.82, 1.56], "O186": [1.72, 0.85, 0.78], "O98": [-0.01, -2.04, 1.54], "Hf148": [-0.43, -2.95, -0.34], "Zn53": [2.58, -2.0, 0.57], "In38": [-1.02, -0.88, 3.05], "O208": [0.75, -0.36, -3.23], "O189": [2.59, 1.22, -1.79], "Hf149": [-0.63, 3.27, -0.65], "Ga31": [-2.71, 1.7, 1.29], "Ga35": [-0.01, 2.15, 2.8], "Zn44": [2.48, 0.25, 2.54], "Hf141": [2.65, -0.83, -2.24], "Hf155": [2.94, 2.42, -0.18], "O230": [2.92, 2.33, 1.93], "Zn50": [2.67, 4.26, 2.41], "In32": [5.28, 2.15, 2.55]}}, "change of HSE06's formation energy in a cell of twice the area, eV": 0.02}, {"charge": "−1", "formation_energy_eV": {"HSE06": 7.73, "HISS": 8.66, "r²SCAN": 6.9}, "in_HSE06": {"net_spin_moment_mu_B": 0, "atoms": [{"atom": "Ga261", "bonds_angstrom": {"O244": 1.859, "O186": 1.888, "O86": 1.977, "O94": 1.981, "O62": 2.141}, "iao_charge": 1.03}], "new_bonds_angstrom": {"O62–Ga261": 2.14, "O86–Ga261": 1.98, "O94–Ga261": 1.98, "O186–Ga261": 1.89, "O244–Ga261": 1.86}, "largest_move_of_a_host_atom_angstrom": {"within 5 Å": 0.26, "beyond": 0.13}, "included_correction_for_periodic_images_eV": 0.07, "near_atoms_angstrom": {"Ga261": [0.08, -0.01, -0.02], "O244": [-0.25, 1.35, -1.24], "O86": [-1.42, -1.11, -0.68], "O186": [1.53, 0.87, 0.81], "O94": [1.19, -1.49, -0.74], "O62": [-1.08, 0.81, 1.57], "O98": [0.0, -2.11, 1.53], "Hf148": [-0.38, -2.99, -0.35], "In38": [-1.0, -0.89, 3.01], "O189": [2.53, 1.16, -1.8], "Zn53": [2.6, -2.01, 0.57], "O208": [0.75, -0.4, -3.24], "Hf149": [-0.61, 3.24, -0.64], "Ga35": [0.0, 2.09, 2.74], "Ga31": [-2.72, 1.72, 1.3], "Zn44": [2.48, 0.3, 2.47], "Hf141": [2.65, -0.88, -2.22]}}, "change of HSE06's formation energy in a cell of twice the area, eV": -0.05}], "to_add_to_HSE06's_formation_energies_eV": {"with Hf from amorphous HfO₂ that is in equilibrium with the element O": -10.39}, "charges_tried_and_not_held": {"r²SCAN": {"0": "a hole lay in the stack's own filled states, wholly or in part"}}, "agreement_of_the_functionals": {"formation_energies_of_one_sign": "3 of 3"}, "run_times": ["r²SCAN relaxation in our DFT code, 5 runs (260 atoms): 173 to 731 s each on 16 vCPUs (AMD EPYC, AMD EPYC 9755).", "search of the defect's forms with the learned potential PET-MAD, 2 runs (260 atoms): 173 to 315 s each on 16 vCPUs (AMD EPYC, Intel Xeon).", "r²SCAN single point with a search for lower states in our DFT code (260 atoms): 201 s on 32 vCPUs (AMD EPYC).", "r²SCAN rough single points on the proposed forms in our DFT code, 4 runs (260 atoms): 184 to 370 s each on 16 vCPUs (AMD EPYC 9755, Intel Xeon, Intel Xeon 6975P-C).", "r²SCAN relaxation in our DFT code, 11 runs (260 atoms): 15 to 39 s each on one H100.", "relaxations with a learned potential, and not DFT, 3 runs (260 atoms): 4 to 14 s each on one shared H100.", "r²SCAN single point with a search for lower states in our DFT code, 2 runs (260 atoms): 18 to 21 s each on one H100.", "HSE06 relaxation in our DFT code (260 atoms): 405 s on 32 vCPUs (AMD EPYC).", "HSE06 single point with a search for lower states in our DFT code (260 atoms): 1,134 s on 32 vCPUs (AMD EPYC).", "HSE06 relaxation in our DFT code, 9 runs (260 to 520 atoms): 24 to 133 s each on one H100.", "HSE06 single point with a search for lower states in our DFT code, 4 runs (260 atoms): 63 to 65 s each on one H100.", "HISS single point with a search for lower states in our DFT code, 3 runs (260 atoms): 81 to 93 s each on one H100.", "HISS single point with a search for lower states in our DFT code (260 atoms): 1,857 s on 32 vCPUs (Intel Xeon).", "TASK single point with a search for lower states in our DFT code, 3 runs (260 atoms): 19 to 20 s each on one H100.", "TASK single point with a search for lower states in our DFT code (260 atoms): 219 s on 32 vCPUs (AMD EPYC).", "HSE06 relaxation in our DFT code (520 atoms): 54 s on one H200."]}